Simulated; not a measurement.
{"formula": "AgAuTe4", "space_group": "P2/c", "property": "the elastic constants, and the bulk, shear and Young's moduli", "method": {"name": "small strains, starting from the crystal as relaxed in r²SCAN+D3", "program": "our DFT code", "run_in": "r²SCAN+D3", "as_run": ["Our DFT code strained the relaxed crystal, in r²SCAN+D3."], "by_quantity": ["bulk modulus: r²SCAN+D3, Hill's mean"], "in_general": "The cell is strained slightly along each independent direction, its atoms are relaxed, and the elastic constants are read from the stresses, in the ground state's own method and magnetic order. The moduli are Hill's means for a dense polycrystal at 0 K. They say how a perfect crystal gives at first, and nothing of when it yields or breaks. Our DFT code, VASP or ABINIT gives the forces and stresses, and our own scripts fit the constants to them. Outside our DFT code they also relax the atoms, and they correct VASP's stress for its cutoff."}, "notes": ["Our DFT code strained the relaxed crystal, in r²SCAN+D3."], "values": {"bulk_modulus_in_GPa": 35, "shear_modulus_in_GPa": 21, "Young's_modulus_in_GPa": 52}, "structure": {"cell": {"a": 8.932, "b": 4.512, "c": 10.193, "beta": 124.05}, "sites": [["Ag", "2e", 0, 0.0211, 0.25], ["Au", "2b", 0.5, 0.5, 0], ["Te", "4g", 0.2038, 0.4686, 0.2046], ["Te", "4g", 0.3068, 0.1005, 0.0452]], "relaxed_in": "r²SCAN+D3", "starting_structure": "a measured one from the Crystallography Open Database"}, "notes_on_the_results": {"notes": ["Elastic constants in GPa (atoms relaxed under strains of about 2%, x along a and y in the plane of a and b): C₁₁ = 64.0, C₁₂ = 26.7, C₁₃ = 23.5, C₂₂ = 43.2, C₂₃ = 18.0, C₃₃ = 86.7, C₄₄ = 16.7, C₅₅ = 27.0, C₆₆ = 28.8, C₁₅ = −4.3, C₂₅ = −6.4, C₃₅ = 8.6, C₄₆ = −7.0.", "A polycrystal, by Hill's mean: bulk modulus 35.3 GPa, shear modulus 20.9 GPa, Young's modulus 52.3 GPa, Poisson's ratio 0.25."]}, "run_times": {"this_calculation": ["Our DFT code, r²SCAN+D3 relaxation in a fixed cell for the elastic constants, 8 runs (12 atoms, 686 k-points): from 2.9 min (5 steps) to 14 min (6 steps) on 16 vCPUs, summing to 50 min."]}}